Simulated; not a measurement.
{"formula": "Nb21S8", "space_group": "I4/m", "property": "a calculation that gave no result", "of": {"calculation": "the Boltzmann equation for a metal", "settings": {"spin-orbit": false, "functional": "PBEsol"}}, "method": {"name": "An attempt at harmonic phonons and their coupling to the electrons by linear response in PBEsol, without spin–orbit coupling, and then at the Boltzmann equation", "program": "dft"}, "structure": {"cell": {"a": 16.84, "c": 3.369}, "sites": [["Nb", "2a", 0, 0, 0], ["Nb", "8h", 0.0198, 0.2775, 0], ["Nb", "8h", 0.0816, 0.5497, 0], ["Nb", "8h", 0.1852, 0.3838, 0], ["Nb", "8h", 0.1909, 0.8015, 0], ["Nb", "8h", 0.3656, 0.4516, 0], ["S", "8h", 0.0643, 0.1371, 0], ["S", "8h", 0.2129, 0.6356, 0]], "relaxed_in": "r²SCAN", "starting_structure": "a calculated one from the Materials Project"}, "ground_state": {"method": "r²SCAN", "program": "dft", "energy_above_hull_meV_per_atom": 7, "magnetic_order": "none"}, "notes_on_the_results": {"notes": ["It was stopped before it finished. It's in PBEsol since the DFT code's linear response in r²SCAN could have outlasted the time that we give a run."]}, "run_times": {"this_calculation": ["PBEsol single point (29 atoms, 20 k-points): 12 s on 4 vCPUs (AMD EPYC).", "PBEsol single point (29 atoms, 270 k-points): 19 s on 16 vCPUs (AMD EPYC).", "PBEsol relaxation (29 atoms, 96 k-points, 7 steps): 23 s on 16 vCPUs (AMD EPYC).", "PBEsol DFPT electron–phonon coupling with its ground state, Boltzmann resistivity and Eliashberg equations, unfinished (29 atoms, 40 k-points, 5-point q-mesh): 20 h on 60 vCPUs (Intel Xeon).", "Together these used 1200 vCPU-hours."]}}